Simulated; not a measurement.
{"series": "Ions by the loss of NHMe from M(NHMe)(NEtMe), in the gas", "what_changes": "the central atom, M", "about": "These values are gathered from the members' own records, and the series may have further members that aren't given here. A pair of members is compared in the methods that have both. The methods disagree on it if two put it in opposite orders, each by more than any stated margin, and it's otherwise too close to tell if one is within that margin. Signs are counted likewise. A percentage is null where the mean size is within the margin. Agreement between methods doesn't show that they're right.", "quantities": [{"quantity": "the threshold at 0 K of dissociative attachment, with the electron on what is lost, in eV", "methods_and_checks": ["A threshold is the least energy that an electron has to bring for the parts at rest, with no barrier or resonance calculated, and a negative one means that the step gives out energy. Single points in PySCF, in a triple-zeta basis with diffuse functions (quadruple zeta for CCSD(T)), on ωB97X-D3(BJ) structures, with a shared spin–orbit shift and, unless the value is vertical, zero-point energy. A member may never have been made. Each ion has the lowest form that any start reached. Other isomers weren't searched for, and may lie lower. Thresholds of attachment aren't checked against measurements."], "members": [{"member": "e⁻ + Mg(NHMe)(NEtMe) → Mg(NEtMe) + NHMe⁻", "ωB97M-V": 2.87, "PBE0-D3(BJ)": 2.7, "r²SCAN-D4": 2.65, "B2GP-PLYP-D3(BJ)": 2.8, "CCSD(T)": 2.83}, {"member": "e⁻ + Ge(NHMe)(NEtMe) → Ge(NEtMe) + NHMe⁻", "ωB97M-V": 2.89, "PBE0-D3(BJ)": 2.9, "r²SCAN-D4": 2.83, "B2GP-PLYP-D3(BJ)": 2.94, "CCSD(T)": 2.89}, {"member": "e⁻ + Sn(NHMe)(NEtMe) → Sn(NEtMe) + NHMe⁻", "ωB97M-V": 2.5, "PBE0-D3(BJ)": 2.51, "r²SCAN-D4": 2.46, "B2GP-PLYP-D3(BJ)": 2.55, "CCSD(T)": 2.51}, {"member": "e⁻ + S(NHMe)(NEtMe) → S(NEtMe) + NHMe⁻", "ωB97M-V": 1.87, "PBE0-D3(BJ)": 1.89, "r²SCAN-D4": 1.73, "B2GP-PLYP-D3(BJ)": 1.8, "CCSD(T)": 1.83}, {"member": "e⁻ + Se(NHMe)(NEtMe) → Se(NEtMe) + NHMe⁻", "ωB97M-V": 1.61, "PBE0-D3(BJ)": 1.65, "r²SCAN-D4": 1.51, "B2GP-PLYP-D3(BJ)": 1.59, "CCSD(T)": 1.63}, {"member": "e⁻ + Te(NHMe)(NEtMe) → Te(NEtMe) + NHMe⁻", "ωB97M-V": 1.59, "PBE0-D3(BJ)": 1.61, "r²SCAN-D4": 1.48, "B2GP-PLYP-D3(BJ)": 1.59, "CCSD(T)": 1.61}], "agreement": {"margin": 0.05, "all methods": {"on_each_member's_sign": {"agree": 6, "disagree": 0}, "on_each_pair's_order": {"agree": 13, "disagree": 0, "too_close_to_tell": 2}}, "PBE0-D3(BJ) against ωB97M-V": {"on_each_member's_sign": {"agree": 6, "disagree": 0}, "on_each_pair's_order": {"agree": 13, "disagree": 0, "too_close_to_tell": 2}, "mean_difference": -0.0117, "mean_absolute_difference_as_percent_of_the_mean_size": 2.0, "mean_absolute_difference_in_changes_between_members_as_percent_of_their_mean_size": 10.0}, "r²SCAN-D4 against ωB97M-V": {"on_each_member's_sign": {"agree": 6, "disagree": 0}, "on_each_pair's_order": {"agree": 13, "disagree": 0, "too_close_to_tell": 2}, "mean_difference": -0.112, "mean_absolute_difference_as_percent_of_the_mean_size": 5.0, "mean_absolute_difference_in_changes_between_members_as_percent_of_their_mean_size": 10.5}, "B2GP-PLYP-D3(BJ) against ωB97M-V": {"on_each_member's_sign": {"agree": 6, "disagree": 0}, "on_each_pair's_order": {"agree": 13, "disagree": 0, "too_close_to_tell": 2}, "mean_difference": -0.01, "mean_absolute_difference_as_percent_of_the_mean_size": 2.0, "mean_absolute_difference_in_changes_between_members_as_percent_of_their_mean_size": 9.0}, "CCSD(T) against ωB97M-V": {"on_each_member's_sign": {"agree": 6, "disagree": 0}, "on_each_pair's_order": {"agree": 13, "disagree": 0, "too_close_to_tell": 2}, "mean_difference": -0.005, "mean_absolute_difference_as_percent_of_the_mean_size": 1.0, "mean_absolute_difference_in_changes_between_members_as_percent_of_their_mean_size": 4.5}}}, {"quantity": "the threshold at 0 K of dissociative ionisation, in eV", "methods_and_checks": ["A threshold is the least energy that an electron has to bring for the parts at rest, with no barrier or resonance calculated, and a negative one means that the step gives out energy. Single points in PySCF, in a triple-zeta basis with diffuse functions (quadruple zeta for CCSD(T)), on ωB97X-D3(BJ) structures, with a shared spin–orbit shift and, unless the value is vertical, zero-point energy. A member may never have been made. Each ion has the lowest form that any start reached. Other isomers weren't searched for, and may lie lower. The check that follows covers only the members that are marked as within it. On 16 measured thresholds of dissociative ionisation (of halomethanes, three hydrides and three carbonyls), ωB97M-V is off by a mean of 0.25 eV (2.1%), which passes the limit of 3% that was set beforehand, as do its trends."], "members": [{"member": "e⁻ + Mg(NHMe)(NEtMe) → Mg(NEtMe)⁺ (rearranged) + NHMe + 2 e⁻", "note": "Mg(NEtMe)⁺ has 1 new Mg–C contact at a bonding distance (2.33 Å). So this value isn't comparable with an intact ion's.", "ωB97M-V": 9.78, "PBE0-D3(BJ)": 9.66, "r²SCAN-D4": 9.57, "B2GP-PLYP-D3(BJ)": 9.8, "CCSD(T)": 9.86}, {"member": "e⁻ + Ge(NHMe)(NEtMe) → Ge(NEtMe)⁺ + NHMe + 2 e⁻", "ωB97M-V": 9.48, "PBE0-D3(BJ)": 9.44, "r²SCAN-D4": 9.43, "B2GP-PLYP-D3(BJ)": 9.51, "CCSD(T)": 9.6}, {"member": "e⁻ + Sn(NHMe)(NEtMe) → Sn(NEtMe)⁺ + NHMe + 2 e⁻", "ωB97M-V": 8.99, "PBE0-D3(BJ)": 8.89, "r²SCAN-D4": 8.87, "B2GP-PLYP-D3(BJ)": 8.96, "CCSD(T)": 9.07}, {"member": "e⁻ + S(NHMe)(NEtMe) → S(NEtMe)⁺ + NHMe + 2 e⁻", "ωB97M-V": 9.82, "PBE0-D3(BJ)": 9.82, "r²SCAN-D4": 9.61, "B2GP-PLYP-D3(BJ)": 9.71, "CCSD(T)": 9.75}, {"member": "e⁻ + Se(NHMe)(NEtMe) → Se(NEtMe)⁺ + NHMe + 2 e⁻", "ωB97M-V": 9.61, "PBE0-D3(BJ)": 9.56, "r²SCAN-D4": 9.37, "B2GP-PLYP-D3(BJ)": 9.47, "CCSD(T)": 9.54}, {"member": "e⁻ + Te(NHMe)(NEtMe) → Te(NEtMe)⁺ + NHMe + 2 e⁻", "note": "The triplet of Te(NEtMe)⁺ lies too close to its singlet to be sure of its spin. In ωB97M-V, Te(NEtMe)⁺ is a mixture of spins (⟨S²⟩ is 0.25, against 0.00 for a pure singlet), and no energy is corrected for that.", "ωB97M-V": 9.38, "PBE0-D3(BJ)": 9.25, "r²SCAN-D4": 9.04, "B2GP-PLYP-D3(BJ)": 9.26, "CCSD(T)": 9.31}], "agreement": {"margin": 0.05, "all methods": {"on_each_member's_sign": {"agree": 6, "disagree": 0}, "on_each_pair's_order": {"agree": 13, "disagree": 2}}, "PBE0-D3(BJ) against ωB97M-V": {"on_each_member's_sign": {"agree": 6, "disagree": 0}, "on_each_pair's_order": {"agree": 14, "disagree": 0, "too_close_to_tell": 1}, "mean_difference": -0.0733, "mean_absolute_difference_as_percent_of_the_mean_size": 0.8, "mean_absolute_difference_in_changes_between_members_as_percent_of_their_mean_size": 17.2}, "r²SCAN-D4 against ωB97M-V": {"on_each_member's_sign": {"agree": 6, "disagree": 0}, "on_each_pair's_order": {"agree": 13, "disagree": 1, "too_close_to_tell": 1}, "mean_difference": -0.195, "mean_absolute_difference_as_percent_of_the_mean_size": 2.1, "mean_absolute_difference_in_changes_between_members_as_percent_of_their_mean_size": 33.0}, "B2GP-PLYP-D3(BJ) against ωB97M-V": {"on_each_member's_sign": {"agree": 6, "disagree": 0}, "on_each_pair's_order": {"agree": 13, "disagree": 0, "too_close_to_tell": 2}, "mean_difference": -0.0583, "mean_absolute_difference_as_percent_of_the_mean_size": 0.8, "mean_absolute_difference_in_changes_between_members_as_percent_of_their_mean_size": 24.6}, "CCSD(T) against ωB97M-V": {"on_each_member's_sign": {"agree": 6, "disagree": 0}, "on_each_pair's_order": {"agree": 13, "disagree": 1, "too_close_to_tell": 1}, "mean_difference": 0.0117, "mean_absolute_difference_as_percent_of_the_mean_size": 0.9, "mean_absolute_difference_in_changes_between_members_as_percent_of_their_mean_size": 28.3}}}, {"quantity": "the threshold at 0 K of dissociative attachment, with the electron on what remains, in eV", "methods_and_checks": ["A threshold is the least energy that an electron has to bring for the parts at rest, with no barrier or resonance calculated, and a negative one means that the step gives out energy. Single points in PySCF, in a triple-zeta basis with diffuse functions (quadruple zeta for CCSD(T)), on ωB97X-D3(BJ) structures, with a shared spin–orbit shift and, unless the value is vertical, zero-point energy. A member may never have been made. Each ion has the lowest form that any start reached. Other isomers weren't searched for, and may lie lower. Thresholds of attachment aren't checked against measurements."], "members": [{"member": "e⁻ + Mg(NHMe)(NEtMe) → Mg(NEtMe)⁻ + NHMe", "ωB97M-V": 2.09, "PBE0-D3(BJ)": 1.89, "r²SCAN-D4": 1.9, "B2GP-PLYP-D3(BJ)": 2.13, "CCSD(T)": 2.09}, {"member": "e⁻ + Ge(NHMe)(NEtMe) → Ge(NEtMe)⁻ + NHMe", "note": "The singlet of Ge(NEtMe)⁻ lies too close to its triplet to be sure of its spin.", "ωB97M-V": 3.0, "PBE0-D3(BJ)": 2.77, "r²SCAN-D4": 2.62, "B2GP-PLYP-D3(BJ)": 3.04, "CCSD(T)": 3.0}, {"member": "e⁻ + Sn(NHMe)(NEtMe) → Sn(NEtMe)⁻ + NHMe", "ωB97M-V": 2.25, "PBE0-D3(BJ)": 2.05, "r²SCAN-D4": 1.93, "B2GP-PLYP-D3(BJ)": 2.31, "CCSD(T)": 2.27}, {"member": "e⁻ + S(NHMe)(NEtMe) → S(NEtMe)⁻ + NHMe", "ωB97M-V": 1.05, "PBE0-D3(BJ)": 1.08, "r²SCAN-D4": 0.88, "B2GP-PLYP-D3(BJ)": 1.02, "CCSD(T)": 0.98}, {"member": "e⁻ + Se(NHMe)(NEtMe) → Se(NEtMe)⁻ + NHMe", "ωB97M-V": 0.55, "PBE0-D3(BJ)": 0.56, "r²SCAN-D4": 0.39, "B2GP-PLYP-D3(BJ)": 0.56, "CCSD(T)": 0.53}, {"member": "e⁻ + Te(NHMe)(NEtMe) → Te(NEtMe)⁻ + NHMe", "ωB97M-V": 0.33, "PBE0-D3(BJ)": 0.32, "r²SCAN-D4": 0.17, "B2GP-PLYP-D3(BJ)": 0.38, "CCSD(T)": 0.35}], "agreement": {"margin": 0.05, "all methods": {"on_each_member's_sign": {"agree": 6, "disagree": 0}, "on_each_pair's_order": {"agree": 14, "disagree": 0, "too_close_to_tell": 1}}, "PBE0-D3(BJ) against ωB97M-V": {"on_each_member's_sign": {"agree": 6, "disagree": 0}, "on_each_pair's_order": {"agree": 15, "disagree": 0}, "mean_difference": -0.1, "mean_absolute_difference_as_percent_of_the_mean_size": 7.3, "mean_absolute_difference_in_changes_between_members_as_percent_of_their_mean_size": 10.9}, "r²SCAN-D4 against ωB97M-V": {"on_each_member's_sign": {"agree": 6, "disagree": 0}, "on_each_pair's_order": {"agree": 14, "disagree": 0, "too_close_to_tell": 1}, "mean_difference": -0.23, "mean_absolute_difference_as_percent_of_the_mean_size": 14.9, "mean_absolute_difference_in_changes_between_members_as_percent_of_their_mean_size": 8.2}, "B2GP-PLYP-D3(BJ) against ωB97M-V": {"on_each_member's_sign": {"agree": 6, "disagree": 0}, "on_each_pair's_order": {"agree": 15, "disagree": 0}, "mean_difference": 0.0283, "mean_absolute_difference_as_percent_of_the_mean_size": 2.5, "mean_absolute_difference_in_changes_between_members_as_percent_of_their_mean_size": 2.9}, "CCSD(T) against ωB97M-V": {"on_each_member's_sign": {"agree": 6, "disagree": 0}, "on_each_pair's_order": {"agree": 15, "disagree": 0}, "mean_difference": -0.00833, "mean_absolute_difference_as_percent_of_the_mean_size": 1.4, "mean_absolute_difference_in_changes_between_members_as_percent_of_their_mean_size": 2.9}}}]}